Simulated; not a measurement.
{"formula": "MnPS3", "space_group": "R-3", "property": "Bader charges", "method": {"name": "r²SCAN+rVV10, with Bader's analysis of the density", "program": "our DFT code", "known_error": "In our tests on over 100 crystals, our DFT code's and VASP's mean charges of an element differed by 0.01 e in the median, and by about 0.3 e at most, in perchlorates, where our DFT code's match a calculation with all the electrons."}, "notes": ["A Bader charge is not an oxidation state: in a salt it's usually smaller, and in an alloy it also counts how the atoms share the space.", "Our own script averages the atoms' charges, and gives any maximum of the density on a bond between two like atoms of a non-metal or metalloid to those atoms.", "The remaining notes are on the crystal's structure and ground state.", "Without a U, the gap in r²SCAN+rVV10 of a compound with moments on an open d shell can be several times too narrow.", "r²SCAN+rVV10 can choose the wrong magnetic order, or give one to a crystal that really has none."], "values": {"mean_charges_e": {"Mn": 1.26, "P": 1.29, "S": -0.85}, "mean_basin_volumes_Å3": {"Mn": 11.6, "P": 10.9, "S": 26.4}}, "structure": {"cell": {"a": 6.033, "c": 19.335}, "sites": [["Mn", "6c", 0, 0, 0.1671], ["P", "6c", 0, 0, 0.4431], ["S", "18f", 0.0014, 0.3263, 0.5835]], "relaxed_in": "r²SCAN+rVV10", "starting_structure": "a calculated one from the Alexandria database"}, "ground_state": {"method": "r²SCAN+rVV10", "program": "our DFT code", "energy_above_hull_meV_per_atom": 0, "magnetic_order": "antiferromagnetic"}, "run_times": {"this_property": ["Our DFT code, r²SCAN+rVV10 single point with Bader charges (10 atoms, 200 k-points, spin-polarised): 19 s on 16 vCPUs (AMD EPYC)."]}}